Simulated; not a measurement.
{"formula": "DyPS4", "space_group": "I4_1/acd", "property": "point defect", "of": {"defect": "Er on Dy's site", "site": ["Dy", "8b", 0, 0.25, 0.125]}, "method": {"name": "HSE06 supercell at one k-point, with the atoms held where r²SCAN left them after a search in PBEsol, and corrected for its size, with the 4f electrons of Er held in the core, as many as Er³⁺ has", "program": "VASP 6.6.1, with our DFT code for the band gap and the permittivities, and pydefect 0.10.1 for the correction", "known_error": "This sort of defect wasn't checked systematically, but donors' levels deeper than 0.1 eV were 0.3 eV from measured ones on average, and anion vacancies' 0.5 eV; any level at which the 4f shell of Er gains or loses an electron is missing, and so is any charge that needs one."}, "notes": ["The 4f electrons of Er are held in the core, so any band edge, level or trapping that they would bring is left out.", "An electron that might trap itself beside it wasn't sought. Only the nearest neighbours are listed, so longer bonds may be left out.", "The remaining notes are on the crystal's structure and ground state.", "Dy is calculated as trivalent, with its 4f electrons held in the core, so their moment and levels are left out. Its PAW file is pslibrary's, regenerated with an added f projector that was set by agreement with VASP.", "The gap in r²SCAN is usually too narrow, but the 4f levels that are left out, above all Pr's and Tb's, can really lie inside a wide gap, and make the real one narrower still."], "caution": "Some of these results are doubtful; see the notes after them.", "values": {"host_band_gap_eV": 3.21, "stable_charges": null, "transition_levels": [{"charges": "0/-2", "above_valence_band_eV": null, "below_conduction_band_eV": null}]}, "structure": {"origin_choice": 2, "cell": {"a": 10.723, "c": 19.05}, "sites": [["Dy", "8a", 0, 0.25, 0.375], ["Dy", "8b", 0, 0.25, 0.125], ["P", "16e", 0.0376, 0, 0.25], ["S", "32g", 0.0661, 0.0042, 0.8394], ["S", "32g", 0.0878, 0.1134, 0.0033]], "relaxed_in": "r²SCAN", "starting_structure": "a measured one from the Crystallography Open Database"}, "ground_state": {"method": "r²SCAN", "program": "our DFT code", "energy_above_hull_meV_per_atom": 0, "magnetic_order_without_4f_moments": "none"}, "notes_on_the_results": {"notes": ["Charges from +2 to −2 were calculated, in a supercell of 48 atoms whose images lie 10.7 Å apart. There, at one mean-value k-point, away from Γ, VASP relaxed 17 defect structures with PBEsol, and then, with r²SCAN, the best at each charge that the defect held. A relaxation stops, often at its first step in the second functional, once it is predicted to gain under 4 meV more in the first or 8 meV in the second, and that gain is counted. One that runs out of steps may have up to 50 meV left. The size correction (after Kumagai and Oba) uses a static permittivity of 10.3 to 11.7 by axis. Of two sites it is on the one that is lowest at a charge of 0, by 0.00 eV in PBEsol. Its other charges were started only there, and on another site its levels may differ.", "VASP then ran HSE06 on three of the defect's structures and on the perfect cell, with the atoms held. Those are the states that were stable in r²SCAN or might become so, and the hybrid hasn't tested any other charge. The valence-band top is the perfect cell's highest level, moved by r²SCAN's step from its k-point to the true top, and the gap of 3.2 eV is HSE06's by our DFT code. The 4f electrons of Dy are held in the core, so any band edge, level or trapping that they would bring is left out.", "The study in r²SCAN has these doubts. At a charge of −2, but for the move of the conduction-band bottom to HSE06's, electrons are bound hardly more deeply than in the perfect crystal, if at all, and may lie on the host. So that charge isn't counted. A hole traps itself beside it by 0.23 eV, and in the perfect crystal by 0.19 eV, so the defect hardly binds it, and the energy and levels at a charge of +1 aren't counted. Whether a charge more negative than 0 is stable isn't known, since that turns on an energy that this method can't give. The hybrid ran only on its structures, so a level beside a charge of +1 and −2 isn't settled here either.", "As the Fermi level rises through the gap, the defect's charge seems to go from 0 to −2. (0/−2) isn't settled: at a charge of −1, its hole might trap itself in so polar a crystal, and no distortion that would trap it was calculated. Whatever that state's energy, the charges 0 and −2 cross 2.98 eV above the valence-band top and 0.23 eV below the conduction-band bottom. The charge of 0 may not be stable at all, since the state at a charge of −1 may lie lower. No positive state was found to be stable in the gap (though the crossing (+1/0) lies only 0.03 eV inside the valence band).", "Counting from the valence-band top, the study from r²SCAN's energies, in the same gap, has (+1/0) at 0.23 eV; (0/−2) unsettled at 2.95 eV. That study's energy at a charge of +1 isn't plain r²SCAN's, whose self-interaction tends to spread a carrier. The trapped hole's energy is taken from its orbital, as calculated in the same structure without that carrier. Not all of that study's levels are settled.", "At a charge of 0, it has 8 S at 2.89 Å, where Dy had 8 S at 2.90 Å. At a charge of −2, it has 8 S at 2.59 to 3.01 Å, where Dy had 8 S at 2.90 Å.", "HSE06 often makes so wide a gap too narrow, by a few tenths of an eV or, in the widest, by over 2 eV, so levels may lie further from one edge or both than is given, and one just inside the true gap may be missed."]}, "run_times": {"this_property": ["Our DFT code, r²SCAN single point (48 atoms, 16 k-points): 21 s on 4 vCPUs (Intel Xeon).", "Our DFT code, HSE06 single point with band energies (48 atoms, 2×2×2 k-mesh, bands at 2 k-points): 3.8 min on 32 vCPUs (AMD EPYC).", "Our DFT code, r²SCAN single point with band energies (48 atoms, 16 k-points, bands at 4 k-points): 16 s on 16 vCPUs (AMD EPYC).", "Our DFT code, r²SCAN DFPT Γ-point phonons, permittivity and Born charges with their ground state (48 atoms, 16 k-points, 16-point k-mesh for the field's response in a reduced basis): 17 min on 32 vCPUs (AMD EPYC).", "pydefect, finite-size charge corrections, 23 runs: 2 to 4 s each on 4 vCPUs, summing to 51 s.", "Its runs, timed or not, include those on the perfect crystal, and the semilocal search for the defect's structures."]}}